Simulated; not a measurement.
{"formula": "Zr3Rh4As4", "space_group": "Pm", "property": "electric field gradients and quadrupole couplings", "method": {"name": "r²SCAN", "program": "dft", "known_error": "In our tests on 74 crystals, 83 quadrupole couplings of various elements lay typically 10% from the measured ones, and within 25% four times in five, though small ones can be far off."}, "notes": ["The gradients are for atoms at rest. Vzz is the tensor's principal value of largest size. A coupling is the size of eQVzz/h, for the isotope's tabulated quadrupole moment Q (Stone, IAEA, INDC(NDS)-0833, 2021). A site's number counts its element's sites in the structure's order."], "caution": "Some of these results are doubtful; see the notes after them.", "structure": {"cell": {"a": 6.501, "b": 3.974, "c": 7.466, "beta": 90.98}, "sites": [["Zr", "1a", 0, 0, 0], ["Zr", "1a", 0.4893, 0, 0.8484], ["Zr", "1b", 0.5463, 0.5, 0.4785], ["Rh", "1a", 0.3952, 0, 0.2241], ["Rh", "1a", 0.8733, 0, 0.6175], ["Rh", "1b", 0.1894, 0.5, 0.731], ["Rh", "1b", 0.6767, 0.5, 0.1064], ["As", "1a", 0.2402, 0, 0.529], ["As", "1a", 0.776, 0, 0.2986], ["As", "1b", 0.2797, 0.5, 0.0641], ["As", "1b", 0.7932, 0.5, 0.7897]], "relaxed_in": "r²SCAN", "starting_structure": "a calculated one from the Open Quantum Materials Database"}, "values": {"sites": {"Zr1": {"Vzz_1e21_V_per_m2": -3.22, "asymmetry": 0.26, "isotope": "91Zr", "quadrupole_coupling_size_MHz": 13.7, "highest_NQR_line_MHz": 4.06}, "Zr2": {"Vzz_1e21_V_per_m2": -4.18, "asymmetry": 0.11, "isotope": "91Zr", "quadrupole_coupling_size_MHz": 17.8, "highest_NQR_line_MHz": 5.33}, "Zr3": {"Vzz_1e21_V_per_m2": -7.45, "asymmetry": 0.68, "isotope": "91Zr", "quadrupole_coupling_size_MHz": 31.7, "highest_NQR_line_MHz": 8.84}, "Rh1": {"Vzz_1e21_V_per_m2": 4.39, "asymmetry": 0.2}, "Rh2": {"Vzz_1e21_V_per_m2": 4.62, "asymmetry": 0.53}, "Rh3": {"Vzz_1e21_V_per_m2": 2.58, "asymmetry": 0.08}, "Rh4": {"Vzz_1e21_V_per_m2": 3.82, "asymmetry": 0.89}, "As1": {"Vzz_1e21_V_per_m2": -3.55, "asymmetry": 0.66, "Vzz_axis": "at 23° to its shortest bond (to Rh)", "isotope": "75As", "quadrupole_coupling_size_MHz": 26.7, "highest_NQR_line_MHz": 14.3}, "As2": {"Vzz_1e21_V_per_m2": -10.7, "asymmetry": 0.3, "Vzz_axis": "towards a neighbouring Zr", "isotope": "75As", "quadrupole_coupling_size_MHz": 80.5, "highest_NQR_line_MHz": 40.9}, "As3": {"Vzz_1e21_V_per_m2": 7.52, "asymmetry": 0.75, "Vzz_axis": "along c", "isotope": "75As", "quadrupole_coupling_size_MHz": 56.6, "highest_NQR_line_MHz": 30.8}, "As4": {"Vzz_1e21_V_per_m2": -2.61, "asymmetry": 0.27, "Vzz_axis": "at 78° to its shortest bond (to Rh)", "isotope": "75As", "quadrupole_coupling_size_MHz": 19.6, "highest_NQR_line_MHz": 9.92}}}, "ground_state": {"method": "r²SCAN", "program": "dft", "energy_above_hull_meV_per_atom": 89, "magnetic_order": "none"}, "notes_on_the_results": {"notes": ["By Löwdin's projections, As1's p orbital along the axis of Vzz holds 1.25 electrons, and the two across it 1.20 each on average; As2's p orbital along the axis of Vzz holds 1.29 electrons, and the two across it 1.18 each on average; As3's p orbital along the axis of Vzz holds 1.19 electrons, and the two across it 1.25 each on average. These counts move charge from anions to cations, so they compare only between sites with like neighbours, and to about 0.03 electron. In our tests an imbalance of under 0.2 electron followed the gradient poorly.", "At Zr1, Zr2, Zr3, Rh1, Rh2, Rh3 and Rh4, a coarser mesh of k-points may change the gradient by up to a quarter, or by 0.04 × 10²¹ V/m² where it is small.", "Where the asymmetry is near 1, Vzz's sign and axis say little."]}, "run_times": {"this_property": ["r²SCAN single point with electric field gradients, 2 runs (11 atoms): 37 s (450 k-points) and 44 s (924 k-points) on 16 vCPUs (Intel Xeon).", "r²SCAN single point (11 atoms, 450 k-points): 29 s on 16 vCPUs (AMD EPYC).", "Together these used 29 vCPU-minutes."]}}